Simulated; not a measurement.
{"formula": "La2YAlC", "space_group": "P4/mmm", "property": "orbital make-up of the electronic states", "method": {"name": "r²SCAN, with Löwdin's projections of the states", "program": "our DFT code", "known_error": "In our tests on 61 crystals, our DFT code and VASP agreed within 0.05 eV on a centre and 1 point on a share nine times in ten, but another choice of orbitals often changes a share by 10 to 60% of itself, and typically moves a centre by 0.1 eV, or by 0.3 for an early metal's d and 0.7 for a metal's p."}, "notes": ["Our DFT code projects the states on free atoms' orbitals, made orthogonal by Löwdin's method, and our own script averages over energy, so counts and shares are approximate.", "A shell's centre is the mean energy of the middle 80% of its filled states, over all its element's atoms, and its marks are the means around their 10% and 90% points. Its count includes its share of the bonds, so a formally empty shell has one too.", "Energies are from the Fermi level, and states are counted down to −12 eV, or −17 for La 5d, Y 4d, Al 3p and C 2p. A shell may have gaps between its marks, so its centre is a mean and needn't be a level. Weight in a distant band can pull a mark far out, and the centre too.", "Densities of states are of both spins, and are converged to about 5%, except beside narrow peaks and in dips. Those at the Fermi level are averaged over about 0.1 eV, so beside a steep edge they take in its tail.", "The rest of the states lies in shells that aren't named, such as most elements' outer s, or in no orbital, as between the atoms. Most metals' empty p shells aren't projected on, so their neighbours' counts and shares take in part of that weight.", "The d shells of La and Y are wide enough to take in part of the neighbours' states, so their weight in the filled states and at the Fermi level can be too high.", "The f shell of La is empty in the free atom, so its count is mixed in from other states, and its weight in the filled states and at the Fermi level depends much on the projection."], "structure": {"cell": {"a": 5.22, "c": 4.931}, "sites": [["La", "2e", 0, 0.5, 0.5], ["Y", "1a", 0, 0, 0], ["Al", "1c", 0.5, 0.5, 0], ["C", "1b", 0, 0, 0.5]], "relaxed_in": "r²SCAN", "starting_structure": "a calculated one from the Alexandria database"}, "values": {"filled_shells": {"La 5d": {"electrons_per_atom": 2.0, "centre_eV": null, "lower_mark_eV": null, "upper_mark_eV": -0.4}, "La 4f": {"electrons_per_atom": 0.2, "centre_eV": -1.2, "lower_mark_eV": -4.2, "upper_mark_eV": -0.3}, "Y 4d": {"electrons_per_atom": 1.8, "centre_eV": null, "lower_mark_eV": null, "upper_mark_eV": -0.4}, "Al 3p": {"electrons_per_atom": 2.5, "centre_eV": -0.89, "lower_mark_eV": -2.2, "upper_mark_eV": -0.3}, "C 2p": {"electrons_per_atom": 3.2, "centre_eV": -1.75, "lower_mark_eV": -3.0, "upper_mark_eV": -0.6}}, "states_at_the_fermi_level_per_eV_per_atom": 0.42, "mean_states_per_eV_per_atom_in_ranges_from_the_fermi_level": {"−1.5 to 0 eV": 1.03, "−0.3 to 0 eV": 0.56, "0 to 0.3 eV": 0.41, "0 to 1.5 eV": 0.62}, "shares_at_the_fermi_level_percent": {"La 5d": 33, "Al 3p": 21, "Y 4d": 18, "C 2p": 17, "La 4f": 5, "the rest": 6}, "states_at_the_fermi_level_per_eV_per_atom_of_its_element": {"La 5d": 0.35, "La 4f": 0.054, "Y 4d": 0.37, "Al 3p": 0.45, "C 2p": 0.37}}, "ground_state": {"method": "r²SCAN", "program": "our DFT code", "energy_above_hull_meV_per_atom": 61, "magnetic_order": "none"}, "notes_on_the_results": {"notes": ["Part of La 5d lies far down, among the s bands, which pull its lower mark down to −6.2 eV, and can pull its centre too, which comes out at −1.65 eV, so neither is given as a value.", "Part of Y 4d lies far down, among the s bands, which pull its lower mark down to −7.1 eV, and can pull its centre too, which comes out at −1.67 eV, so neither is given as a value.", "Within 1.5 eV of the Fermi level the density of states, per eV and atom and averaged over about 0.1 eV, is highest (1.65) at −0.90 eV. It stays above half of that from −1.38 to −0.28 eV. Within 1.5 eV of the Fermi level it is lowest (0.38) at −0.05 eV."]}, "run_times": {"this_property": ["Our DFT code, r²SCAN single point with density of states (5 atoms, 7×7×7 k-mesh, 13×13×13 k-mesh for the density of states): 12 s on 4 vCPUs (AMD EPYC)."]}}